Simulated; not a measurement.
{"formula": "Ba6Au2NS", "space_group": "P2_1/c", "property": "orbital make-up of the electronic states", "method": {"name": "r²SCAN+rVV10, with Löwdin's projections of the states", "program": "our DFT code", "known_error": "In our tests on 61 crystals, our DFT code and VASP agreed within 0.05 eV on a centre and 1 point on a share nine times in ten, but another choice of orbitals often changes a share by 10 to 60% of itself, and typically moves a centre by 0.1 eV, or by 0.3 for an early metal's d and 0.7 for a metal's p."}, "notes": ["Our DFT code projects the states on free atoms' orbitals, made orthogonal by Löwdin's method, and our own script averages over energy, so counts and shares are approximate.", "A shell's centre is the mean energy of the middle 80% of its filled states, over all its element's atoms, and its marks are the means around their 10% and 90% points. Its count includes its share of the bonds, so a formally empty shell has one too.", "What a shell has below the lowest energy that is counted, as in the 2s bands of N, O and F, is left out, so its count can be short.", "Energies are from the Fermi level, and states are counted down to −12 eV, or −17 for Ba 5p. A shell may have gaps between its marks, so its centre is a mean and needn't be a level. Weight in a distant band can pull a mark far out, and the centre too.", "Densities of states are of both spins, and are converged to about 5%, except beside narrow peaks and in dips. Those at the Fermi level are averaged over about 0.1 eV, so beside a steep edge they take in its tail.", "The rest of the states lies in shells that aren't named, such as most elements' outer s, or in no orbital, as between the atoms. Most metals' empty p shells aren't projected on, so their neighbours' counts and shares take in part of that weight.", "The empty d shell of Ba is projected on for the shares, and not for the counts.", "The d shell of Ba is wide enough to take in part of the neighbours' states, so its weight at the Fermi level can be too high.", "These states are calculated without spin–orbit coupling, which would split Au 5d and Ba 5p."], "structure": {"cell": {"a": 7.645, "b": 8.23, "c": 13.32, "beta": 123.97}, "sites": [["Ba", "4e", 0.1248, 0.0387, 0.2335], ["Ba", "4e", 0.2289, 0.7073, 0.0602], ["Ba", "4e", 0.3493, 0.1766, 0.0529], ["Au", "4e", 0.2912, 0.0865, 0.753], ["N", "2a", 0, 0, 0], ["S", "2d", 0.5, 0, 0.5]], "relaxed_in": "r²SCAN+rVV10", "starting_structure": "a calculated one from the Alexandria database"}, "values": {"filled_shells": {"Ba 5p": {"electrons_per_atom": 6.0, "centre_eV": -14.04, "lower_mark_eV": -14.6, "upper_mark_eV": -13.3}, "Au 5d": {"electrons_per_atom": 9.8, "centre_eV": -4.5, "lower_mark_eV": -4.6, "upper_mark_eV": -4.4}, "N 2p": {"electrons_per_atom": 4.8, "centre_eV": -1.66, "lower_mark_eV": -2.0, "upper_mark_eV": -1.4}, "S 3p": {"electrons_per_atom": 5.3, "centre_eV": -3.4, "lower_mark_eV": -3.6, "upper_mark_eV": -2.7}}, "states_at_the_fermi_level_per_eV_per_atom": 0.71, "mean_states_per_eV_per_atom_in_ranges_from_the_fermi_level": {"−1.5 to 0 eV": 0.37, "−0.3 to 0 eV": 0.71, "0 to 0.3 eV": 0.71, "0 to 1.5 eV": 0.79}, "shares_at_the_fermi_level_percent": {"Ba 5d": 67, "N 2p": 2, "S 3p": 1, "Au 5d": 1, "the rest": 28}, "states_at_the_fermi_level_per_eV_per_atom_of_its_element": {"Ba 5d": 0.8, "Au 5d": 0.036, "N 2p": 0.18, "S 3p": 0.086}}, "ground_state": {"method": "r²SCAN+rVV10", "program": "our DFT code", "energy_above_hull_meV_per_atom": 70, "magnetic_order": "none"}, "notes_on_the_results": {"notes": ["Within 1.5 eV of the Fermi level the density of states, per eV and atom and averaged over about 0.1 eV, is highest (1.13) at +1.25 eV. Unaveraged, it is under 0.002, as in a gap or a very light band, from about −1.37 to −1.07 eV."]}, "run_times": {"this_property": ["Our DFT code, r²SCAN+rVV10 single point with density of states, 2 runs (20 atoms, 100 k-points, 432-point k-mesh for the density of states): 1.8 to 3.0 min each on 16 vCPUs.", "Of these, the runs added for the analysis of the shells (methods run: r²SCAN+rVV10) used 28 vCPU-minutes.", "Of these, the runs added for the analysis of the Fermi level (methods run: r²SCAN+rVV10) used 48 vCPU-minutes.", "A calculation may also rest on runs that weren't added for it."]}}